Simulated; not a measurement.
{"formula": "Ba3Te4O11", "space_group": "P-1", "property": "lattice thermal conductivity", "of": {"temperature_K": 600}, "method": {"name": "the phonons' Boltzmann equation with three-phonon, four-phonon and isotope scattering, and wave-like tunnelling between branches, on forces from r²SCAN", "program": "The DFT code, phono3py 4.13 and FourPhonon 1.3, with our own scripts for the force constants", "known_error": "In our tests near 300 K, some in PBEsol, crystals that were too anharmonic for this method or had imaginary modes came out at 0.3 to 4 times the measured value."}, "notes": ["An element's sites are numbered in the order in which the structure lists them.", "Wavevectors q are in the reciprocal axes of the conventional cell.", "The values leave out spin–orbit coupling.", "The remaining notes are on the crystal's structure and ground state.", "The gap in r²SCAN is typically 20 to 30% too narrow, by our tests."], "caution": "Some of these results are doubtful; see the notes after them.", "values": {"conductivity_W_per_m_K": null}, "structure": {"cell": {"a": 7.948, "b": 9.518, "c": 10.079, "alpha": 97.93, "beta": 110.9, "gamma": 103.06}, "sites": [["Ba", "2i", 0.1416, 0.4089, 0.1767], ["Ba", "2i", 0.2839, 0.5432, 0.6269], ["Ba", "2i", 0.3097, 0.015, 0.1131], ["Te", "2i", 0.0497, 0.7596, 0.2829], ["Te", "2i", 0.0776, 0.8773, 0.7029], ["Te", "2i", 0.4391, 0.1935, 0.5387], ["Te", "2i", 0.4716, 0.3078, 0.943], ["O", "2i", 0.0039, 0.0573, 0.1535], ["O", "2i", 0.0581, 0.6771, 0.1082], ["O", "2i", 0.0657, 0.602, 0.3721], ["O", "2i", 0.1474, 0.2787, 0.4129], ["O", "2i", 0.2097, 0.7601, 0.8051], ["O", "2i", 0.264, 0.3518, 0.8104], ["O", "2i", 0.334, 0.8658, 0.3606], ["O", "2i", 0.4, 0.3156, 0.1], ["O", "2i", 0.405, 0.1023, 0.8787], ["O", "2i", 0.4612, 0.6075, 0.3608], ["O", "2i", 0.4817, 0.2069, 0.372]], "relaxed_in": "r²SCAN", "starting_structure": "a measured one from the Crystallography Open Database"}, "ground_state": {"method": "r²SCAN", "program": "dft", "energy_above_hull_meV_per_atom": 0, "magnetic_order": "none"}, "notes_on_the_results": {"notes": ["The conductivity isn't settled, since at 600 K the calculated widths of its phonons are on average 12.6% of their frequencies, and we trust this perturbation theory only up to 8%. Without four-phonon scattering, whose calculated rates are unsure once they are so high, the mean width would be 7.2%. The fitted force constants give no imaginary phonon.", "The solution itself came to 0.63 W/(m K), as a mean over directions. That and the figures below may be far off, and count as no values. In our tests, crystals that were too anharmonic mostly came out at 0.4 to 0.9 times their measured conductivities, but CuI at 4 times. The force constants were fitted to the forces in 142 randomly displaced supercells, with Born charges found by perturbation theory with r²SCAN.", "By direction, the solution came to 0.67 W/(m K) along a, 0.55 along b and 0.59 along c, and its principal values are 0.48, 0.59 and 0.81. The lowest lies 43° from the normal to a and c.", "The heat capacity is 2.08 MJ/(m³ K). In displacements as large as classical thermal motion's, the cubic forces are 25% of the harmonic ones. The strongest bonds set that figure, which says little of a loosely held atom. Over all the modes, most of which carry little heat, the phonons' widths are on average 12.6% of their frequencies, and would be 7.2% without four-phonon scattering. Four-phonon collisions make 35% of the scattering of those that carry the heat.", "Half of the heat is carried by phonons below 26 cm⁻¹, and nine tenths below 247, in a spectrum that reaches 786 and whose widest gap runs from 423 to 543. Half is carried by free paths of over 4.5 nm, in modes that hold 0.41% of the heat capacity. Half is carried by phonons that are faster than 1.7 km/s, and half by those that live longer than 2.3 ps. These medians follow whichever modes still carry the heat, so more scattering can raise them.", "By frequency, in steps of 50 cm⁻¹ from zero, the shares of the heat are 73, 11, 4, 2, 1, 1, 2 and 3%, with 4% above 400. By branch, counted from the lowest at each wavevector, the first 6 carry 20, 34, 15, 2, 2 and 1%, and the other 102 together 27%.", "These are the 8 modes with the largest shares of the heat on this mesh of 125 wavevectors, each with its number of equivalent wavevectors, its frequency, speed and lifetime, and their joint share: branch 2 at q = (0, 0, 1/5), ×2, 13 cm⁻¹, 1.8 km/s, 15 ps, 4.5%; branch 2 at q = (0, 1/5, 0), ×2, 15 cm⁻¹, 2.1 km/s, 10 ps, 4.0%; branch 2 at q = (0, 1/5, −1/5), ×2, 19 cm⁻¹, 2.1 km/s, 8.8 ps, 3.6%; branch 2 at q = (1/5, 0, −1/5), ×2, 18 cm⁻¹, 1.9 km/s, 8.2 ps, 3.2%; branch 1 at q = (1/5, 0, 0), ×2, 16 cm⁻¹, 1.8 km/s, 8.5 ps, 2.9%; branch 3 at q = (1/5, 0, −1/5), ×2, 26 cm⁻¹, 2.7 km/s, 3.6 ps, 2.9%; branch 3 at q = (0, 1/5, 0), ×2, 22 cm⁻¹, 2.8 km/s, 3.6 ps, 2.5%; branch 2 at q = (−1/5, 1/5, 1/5), ×2, 20 cm⁻¹, 2.2 km/s, 5.4 ps, 2.5%. The modes nearest Γ also stand for the longer waves that the mesh misses, so their shares, and those of the lowest frequencies, depend on the mesh. The four-phonon rates are sampled at random, so the lifetime and share of a mode that is scattered mostly that way can be far off.", "It would be 19% higher without four-phonon scattering, the same with one isotope of each element, and the same by relaxation times, which treat every collision as resisting the flow. Tunnelling between modes gives 72% of it, or 0.45 W/(m K), which is left out of the shares of the heat above. Our own correction for the longest sound waves, which phono3py's mesh samples poorly, gives 6% of the conductivity. In grains of 100 nm, whose walls scatter every phonon, it is 0.61 W/(m K), or 97% as much. That includes 0.45 W/(m K) of tunnelling, which was calculated again with the walls' scattering added to the modes' widths. Of the heat in those grains, tunnelling aside, half is carried below 28 cm⁻¹ and nine tenths below 297, and the lowest three branches carry 66%. With tunnelling, the conductivity within such a grain is 0.66 W/(m K) along a, 0.54 along b and 0.57 along c. Tunnelling isn't calculated again for the mean values without four-phonon scattering and with one isotope of each element, but is held at 0.45 W/(m K).", "By the fitted force constants, the lowest optical mode at Γ is 32 cm⁻¹, with 36% of its kinetic energy on Ba (23% on Ba3 and 12% on Ba1), 36% on O (10% on O10) and 29% on Te (15% on Te4); and the lowest mode of the waves that double the cell, at q = (0, 0, 1/2), is 20 cm⁻¹, with 42% of its kinetic energy on Ba (23% on Ba1 and 11% on Ba2), 36% on Te (16% on Te4) and 23% on O. Under 40 cm⁻¹ the fit can be off by tens of cm⁻¹, and can hide a weak instability. A mode can be low because its atoms are heavy, so these shares needn't show which atom is held most loosely.", "At 600 K its phonons are strongly damped. Heat then also shifts their frequencies, which is left out, and can change the value by a third or more.", "A separate calculation of its harmonic spectrum, by frozen waves, found no imaginary mode at its own wavevectors."]}, "run_times": {"this_property": ["Drawing of randomly displaced supercells: 8 s on 4 vCPUs (AMD EPYC).", "r²SCAN single point, 146 runs: from 7 s (108 atoms, 2 k-points) to 2.0 min (180 atoms, 4 k-points) on 16 vCPUs, summing to 59 min.", "r²SCAN DFPT permittivity and Born charges with their ground state (36 atoms, 18 k-points, further k-points of its own for the field's response): 83 s on 16 vCPUs (Intel Xeon Platinum 8175M).", "phono3py and FourPhonon, phonon Boltzmann transport with three-phonon scattering and randomly sampled four-phonon processes, after a fit of force constants to given forces (36 atoms, 125 three-phonon q-points): 36 min on 32 vCPUs (AMD EPYC).", "Together these used 35 vCPU-hours."]}}